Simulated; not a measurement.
{"formula": "Zr2N2Se", "space_group": "P6_3/mmc", "property": "point defect", "of": {"defect": "O on N's site"}, "method": {"name": "r²SCAN supercell at one k-point, searched from several starting structures in PBEsol, relaxed in VASP, given its energies by single points in our DFT code, corrected for its size, and set against HSE06's band edges", "program": "VASP 6.6.1 for the supercells' structures, with our DFT code for their energies, our DFT code for the band edges and the permittivity, and pydefect 0.10.1 for the correction", "known_error": "Twenty donors' levels were 0.15 eV from measured ones on average, but the seven deeper than 0.1 eV were 0.4 off and the worst 1.4; formation energies were 0.5 eV off for Schottky and Frenkel pairs, nearly all in halides, and a like calculation of neutral oxygen vacancies was 0.8 eV off. All those tests but the oxygen vacancies' had VASP's energies for the supercells, and not our DFT code's. The cells weren't relaxed again in our DFT code, which would usually change the energies only slightly."}, "notes": ["Charges from +1 to −1 were calculated, in a supercell of 70 atoms whose images lie 9.7 Å apart. There, at one mean-value k-point, away from Γ, VASP relaxed ten defect structures with PBEsol, and then, with r²SCAN, the best at each charge that the defect held. A relaxation stops, often at its first step in the second functional, once it is predicted to gain under 4 meV more in the first or 8 meV in the second, and that gain is counted. One that runs out of steps may have up to 50 meV left. The size correction (after Kumagai and Oba) uses a static permittivity of 21 to 28 by axis.", "N₂ and O₂ are taken as no richer than at 1000 K and 1 bar, and all else is at 0 K.", "Only the nearest neighbours are listed, so longer bonds may be left out."], "caution": "Some of these results are doubtful; see the notes after them.", "structure": {"cell": {"a": 3.653, "c": 13.259}, "sites": [["Zr", "4f", "1/3", "2/3", 0.0982], ["N", "4f", "1/3", "2/3", 0.5658], ["Se", "2b", 0, 0, 0.25]], "relaxed_in": "r²SCAN", "starting_structure": "a calculated one from the Materials Project"}, "values": {"host_band_gap_eV": 1.16, "stable_charges": [1, 0], "further_charges_may_be_stable": true, "transition_levels": [{"charges": "+1/0", "above_valence_band_eV": 1.14, "below_conduction_band_eV": 0.01, "kind": "shallow donor"}], "formation_energy_with_fermi_level_at_valence_band_top_eV": {"+1": -1.31, "0": -0.17}, "formation_energy_with_fermi_level_in_mid_gap_eV": -0.74, "growth_for_these_energies": {"favours_the_defect": "most", "chemical_potentials_from_elements_at_0_K_eV": {"O": -4.86, "N": -2.41}, "in_equilibrium_with": ["solid ZrN from our own calculations", "solid ZrO₂ from the Materials Project", "solid Zr₂Se₃ (structure by analogy)"]}}, "ground_state": {"method": "r²SCAN", "program": "our DFT code", "energy_above_hull_meV_per_atom": 0, "magnetic_order": "none"}, "notes_on_the_results": {"notes": ["Its formation energy is below zero at every Fermi level, so either the crystal takes up this defect in bulk, or a competing phase that would limit it isn't listed.", "Aligned by the mean electrostatic potential, HSE06's valence-band top lies 0.34 eV below r²SCAN's, and its conduction-band bottom 0.15 eV above r²SCAN's, whose gap is 0.67 eV with the supercell's settings. Unless it is said below, a deep level stays put while those edges move, so its depth changes by that edge's shift.", "The formation energies and levels are from single points in our DFT code with r²SCAN, at the same k-point, on the structures that VASP relaxed: the perfect cell's and the defect's at a charge of +1. The elements' energies are our DFT code's too, as the chemical potentials are. The structures, the spins, the orbitals that decide which states count and the band masses are VASP's. So are r²SCAN's own gap and band edges above.", "The level (+1/0) is shallow: no deeper state of its electron was found by a search that began in PBEsol, and a hydrogen-like model with a calculated band mass of 0.42 free-electron masses binds it by roughly 0.011 eV.", "At a charge of +1, it has 4 Zr at 2.19 to 2.26 Å, where N had 4 Zr at 2.16 Å.", "At a charge of −1 the extra electrons spread widely from each of the search's usual starting structures that settled in PBEsol, whose conduction band lies too low. So four distorted starting structures were relaxed again at a k-point where that band lies 0.92 eV higher. None gave a settled structure with those electrons localised in the gap. A DX centre isn't ruled out.", "The remaining notes are on the crystal's structure and ground state.", "Learned potentials relaxed some other structures of this formula and put them higher, and DFT didn't calculate them, so one may still be lower.", "At its size, the gap in r²SCAN is typically 20 to 40% too narrow, by our tests, and can be under half the real one."]}, "run_times": {"this_property": ["Our DFT code, r²SCAN single point (10 atoms, 98 k-points): 6 s on 4 vCPUs (Intel Xeon Platinum 8488C).", "Our DFT code, HSE06 single point with band energies (10 atoms, 128 k-points, bands at 1 k-point): 42 s on 16 vCPUs (Intel Xeon).", "Our DFT code, r²SCAN single point with band energies (10 atoms, 192 k-points, bands at 4 k-points): 6 s on 4 vCPUs (Intel Xeon).", "Our DFT code, r²SCAN DFPT Γ-point phonons, permittivity and Born charges with their ground state (10 atoms, 128 k-points, further k-points of its own for the field's response): 19 s on 16 vCPUs (AMD EPYC).", "pydefect, finite-size charge corrections, 9 runs: 2 to 3 s each on 4 vCPUs (AMD EPYC), summing to 22 s.", "Our DFT code, r²SCAN single point, 2 runs (70 atoms, 1 k-point): 59 s and 65 s (charged cell) on 4 vCPUs (Intel Xeon).", "Its runs, timed or not, include those on the perfect crystal, and any on an element, but not those behind its hull of competing phases."]}}